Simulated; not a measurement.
{"formula": "Cd4ZnTe5", "space_group": "R3m", "property": "Seebeck coefficient against doping and temperature", "of": {"carriers": "electrons"}, "method": {"name": "Boltzmann equation at a constant relaxation time, on HSE06's bands with spin–orbit coupling, as our own script fitted them to its levels and r²SCAN's", "program": "The DFT code and BoltzTraP2 26.3.1", "known_error": "In our tests on 16 doped crystals with gaps under 1 eV in r²SCAN, it missed 66 measured coefficients by 20 μV/K in the median, and nine in ten by under 70. Our checks add no k-points between the lines that a note describes, so a value can occasionally be off by several times what they show, above all where many bands cross near an edge, as in a supercell."}, "notes": ["Each mass is that of one parabolic band with as many electrons and the same conductivity or Seebeck coefficient.", "The values without an axis are for grains of all orientations side by side.", "While one sign of carrier conducts, the coefficient depends on how the relaxation time changes with energy, and not on its length. The second set of values has scattering in proportion to the density of states, which in doped crystals missed measurements by more, nearly always falling short, and sometimes had the wrong sign.", "The highest power factor is sought among the dopings of 10¹⁷ to 10²¹ per cm³ that give the coefficient the carriers' own sign, and leave the Fermi level within 0.5 eV of the gap.", "Doping only moves the Fermi level in the static crystal's bands, which is crude at 10²¹ per cm³. Phonon drag and polarons are left out, and whether the crystal can be so doped or so heated isn't calculated.", "The remaining notes are on the crystal's structure and ground state.", "Without spin–orbit coupling, a narrow gap in r²SCAN+rVV10 of a compound of Sb, Te, Hg or Tl can be too wide as well as too narrow.", "With spin–orbit coupling a gap in r²SCAN+rVV10 is usually too narrow, so it needn't be nearer the real one than the gap without."], "caution": "Some of these results are doubtful; see the notes after them.", "values": {"net_doping_per_cm3": [1e+18, 1e+19, 1e+20, 1e+21], "seebeck_coefficient_microvolt_per_K": {"300 K": [-212, -71, -18, null], "600 K": [-301, -130, -37, null], "900 K": [-358, -176, -58, null]}, "seebeck_coefficient_with_scattering_by_density_of_states_microvolt_per_K": {"300 K": [-164, -36, -8, null], "600 K": [-244, -77, -9, null], "900 K": [-294, -113, -10, null]}, "seebeck_coefficient_by_axis_microvolt_per_K": {"a": {"300 K": [-212, -72, -22, null], "600 K": [-304, -134, -44, null], "900 K": [-364, -183, -66, null]}, "c": {"300 K": [-210, -68, 0, null], "600 K": [-296, -121, -7, null], "900 K": [-345, -159, -21, null]}}, "conductivity_over_relaxation_time_1e18_per_ohm_m_s": {"300 K": [0.25, 2.1, 12, null], "600 K": [0.22, 2.0, 12, null], "900 K": [0.2, 1.8, 12, null]}, "conductivity_over_relaxation_time_by_axis_1e18_per_ohm_m_s": {"a": {"300 K": [0.25, 2.3, 15, null], "600 K": [0.23, 2.1, 15, null], "900 K": [0.21, 2.0, 14, null]}, "c": {"300 K": [0.23, 1.9, 6.4, null], "600 K": [0.2, 1.8, 6.4, null], "900 K": [0.17, 1.5, 6.2, null]}}, "undoped_seebeck_coefficient_microvolt_per_K": {"600 K": -731, "900 K": -489}, "undoped_seebeck_coefficient_with_scattering_by_density_of_states_microvolt_per_K": {"600 K": -1078, "900 K": -722}, "undoped_seebeck_coefficient_by_axis_microvolt_per_K": {"a": {"600 K": -681, "900 K": -469}, "c": {"600 K": -858, "900 K": -542}}, "undoped_conductivity_over_relaxation_time_1e18_per_ohm_m_s": {"600 K": 1.1e-05, "900 K": 0.0013}, "undoped_conductivity_over_relaxation_time_by_axis_1e18_per_ohm_m_s": {"a": {"600 K": 1.1e-05, "900 K": 0.0014}, "c": {"600 K": 9.1e-06, "900 K": 0.001}}, "undoped_carriers_of_each_sign_per_cm3": {"600 K": 39000000000000.0, "900 K": 5200000000000000.0}, "fermi_level_above_the_conduction_band_bottom_eV": {"300 K": [0.01, 0.14, 0.5, null], "600 K": [-0.04, 0.12, 0.49, null], "900 K": [-0.13, 0.09, 0.48, null]}, "conductivity_mass_in_electron_masses": {"300 K": [0.11, 0.13, 0.23, null], "600 K": [0.13, 0.14, 0.24, null], "900 K": [0.14, 0.15, 0.24, null]}, "seebeck_mass_in_electron_masses": {"300 K": [0.11, 0.11, 0.13, null], "600 K": [0.11, 0.12, 0.13, null], "900 K": [0.12, 0.12, 0.14, null]}, "highest_power_factor_over_relaxation_time_1e10_W_per_m_K2_s": {"300 K": 1.3, "600 K": 3.4, "900 K": 5.9}, "doping_at_that_power_factor_per_cm3": {"300 K": 3e+18, "600 K": 9e+18, "900 K": 2e+19}, "seebeck_coefficient_at_that_power_factor_microvolt_per_K": {"300 K": -133, "600 K": -137, "900 K": -143}, "gap_of_these_bands_eV": 1.28}, "structure": {"cell": {"a": 4.543, "c": 55.94}, "sites": [["Cd", "3a", 0, 0, 0], ["Cd", "3a", 0, 0, 0.1969], ["Cd", "3a", 0, 0, 0.4015], ["Cd", "3a", 0, 0, 0.5985], ["Zn", "3a", 0, 0, 0.7997], ["Te", "3a", 0, 0, 0.1465], ["Te", "3a", 0, 0, 0.3512], ["Te", "3a", 0, 0, 0.5482], ["Te", "3a", 0, 0, 0.7526], ["Te", "3a", 0, 0, 0.9497]], "relaxed_in": "r²SCAN+rVV10", "starting_structure": "a calculated one from the Alexandria database"}, "ground_state": {"method": "r²SCAN+rVV10", "program": "dft", "energy_above_hull_meV_per_atom": 14, "magnetic_order": "none"}, "notes_on_the_results": {"notes": ["The bands are r²SCAN's, corrected by a fit to HSE06's own levels at 34 k-points. Near the edges the fit misses a point that is left out of it by about 2 meV, on average.", "The bands have a gap of 1.28 eV, against a gap of 0.92 eV in r²SCAN with spin–orbit coupling.", "The sums count the calculated bands' states within 1.2 eV of the band edges, with BoltzTraP2's limit on the Fermi function's argument (fd._FD_XMAX) set to 60. For the second set, our script finds the mean squared velocity at each energy in bins of 0.005 meV, on up to eight randomly shifted k-meshes.", "BoltzTraP2 interpolated the bands from 197 k-points that symmetry leaves distinct, and misses further points near the edges by about 2 meV. The crystal's lattice planes lie up to 18.6 Å apart, so each k-point near a band edge was put on a line of 16 across the zone, at right angles to those planes. As a check, the sums were repeated with lines of half as many, and with a Fourier series that is smoother from one line to the next, each time with other random shifts. That changes the given tables of Seebeck coefficients and conductivities by 2% or less, with a coefficient's size taken as at least 86 μV/K and at most 500.", "The undoped values hang on the gap, and the coefficient above all on the assumption that electrons and holes have the same relaxation time. At 600 and 900 K they hold only for a perfect crystal, since a real one's defects can outnumber so few carriers. At 300 K so few carriers cross the gap that they aren't given.", "A null Seebeck coefficient at one doping is where the Fermi level would lie over 0.5 eV beyond the gap, which wasn't calculated."]}, "run_times": {"this_property": ["r²SCAN single point, 2 runs (10 atoms): 5 s (25 k-points) and 25 s (128 k-points) on 4 vCPUs.", "r²SCAN single point with band energies (10 atoms, 25 k-points, bands at 35 k-points): 5 s on 16 vCPUs (AMD EPYC).", "r²SCAN single point with band energies (10 atoms, 25 k-points, bands at 7 k-points): 12 s on 4 vCPUs (Intel Xeon 6975P-C).", "r²SCAN+SOC single point with band energies, 6 runs (10 atoms, 25 k-points): from 18 s (bands at 10 k-points) to 2.0 min (bands at 71 k-points) on 16 vCPUs, summing to 5.6 min.", "r²SCAN+SOC single point with band energies (10 atoms, 25 k-points, bands at 4 k-points): 56 s on 4 vCPUs (AMD EPYC).", "Gaussian-process model of a hybrid's correction to the bands, 3 runs: 1 s each on 4 vCPUs (AMD EPYC), summing to 3 s.", "HSE06+SOC single point with band energies, 4 runs (10 atoms, 16 k-points, light settings): from 2.4 min (bands at 6 k-points) to 3.1 min (bands at 9 k-points) on 32 vCPUs (AMD EPYC), summing to 11 min.", "BoltzTraP2, band interpolation and Boltzmann transport, 3 runs (10 atoms, 24 bands): from 25 s (117 irreducible k-points) to 38 s (197 irreducible k-points) on 4 vCPUs (AMD EPYC), summing to 92 s.", "Together these used 7.7 vCPU-hours."]}}